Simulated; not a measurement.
{"material": "amorphous Ti₀.₆Si₀.₄O₂ on monolayer MoSe₂", "family": "amorphous insulators on monolayer channels", "design": {"channel": "MoSe2", "host": "Ti", "guest": "Si", "share": 0.4, "nitrogen": 0}, "what": "one periodic stack of amorphous Ti₀.₆Si₀.₄O₂ and monolayer MoSe₂, with two interfaces", "formula": "Mo12Ti26H8O90Se24Si17", "method": "A stack is periodic, with one perfect trigonal prismatic sheet of 12 formula units between the two faces of a film of the insulator. The film was melted and quenched alone by the learned potential PET-MAD, with every mass set to 25 u, and four hydrogens on each face, which extra anions balance (two H₂O in an oxide). Restraints kept it within 21 Å, the anions apart, and each hydrogen on an anion near its face. That potential, with D3's dispersion, laid the sheet on the film and set the stack's height. Then r²SCAN+rVV10 relaxed its atoms for up to about eight steps at Γ, and r²SCAN at one other k-point lined up the sheet and the film's middle by the potentials at their atoms. The insulator's edges are medians over 6 cells of the glass alone, which PET-MAD quenched and r²SCAN relaxed. They are from PBE0 with 1/ε∞ of exact exchange, in one snapshot of PET-MAD's zero-point and 300 K vibrations. The sheet is cut from the 2H crystal, as r²SCAN+rVV10 relaxes that. Its edges are the free sheet's in HSE06, each moved as spin–orbit coupling moves r²SCAN's. The code is our DFT code, but for the crystal, the spin–orbit shifts and the glass's ε∞, which are VASP's.", "check_against_measurements": {"summary": "This method failed its check, against 20 barriers for holes by photoemission on MoS₂ and WS₂ of one or more layers. A change of insulator was 1.31 eV off (root mean square), where 0.5 was allowed and predicting no change gives 1.28. The values were 1.0 eV off, and the worst, one each of TiO₂ and ZnO, 2.5 eV. Three changes of channel on silica were 0.95 eV off, against 0.57. Six conduction edges by internal photoemission were from 0.4 eV too low to 1.4 eV too high. These figures are from before hydrogen was tethered to the anions in the melt. The channel's gap, which the barrier for electrons subtracts, is unchecked, as are the density, the permittivity and the bonds.", "properties": {}}, "caveats": ["The barriers rest on the dipoles of the film's faces, which the potential and the assumed amount of hydrogen set, and the standard errors leave that out. The potential feels no long-range field, and nothing keeps a film unpolarised. So a stack's barriers are for the film's middle, between faces whose own can differ by 2 eV. An insulator that is grown on a sheet may meet it quite differently, and its screening of the sheet's gap isn't included.", "A stack has a gap if r²SCAN gives it over 0.3 eV at its one k-point. The others are averaged in, and the mean is unsound if they are the majority.", "By our own rule, a cell is partly crystallised if its cations' strongest Bragg peak is over half a perfect crystal's. Glassy ones have 0.15 to 0.4 of it, and some lie between.", "The hybrid's gaps of these glasses can miss those of real films by about 2 eV either way. Silica's is 9.9 eV against a measured 8.9 (Afanas'ev and Stesmans, 2000).", "The quick quench leaves defects in some films, such as molecules of water, or silicon with under four anions."], "this_stack": {"electron_barrier_ev": 1.272, "hole_barrier_ev": 3.048, "r2scan_gap_at_one_k_point_ev": 1.79}, "mean_of_all_stacks": {"electron_barrier_ev": 0.652, "hole_barrier_ev": 3.668, "percent_with_a_gap": 93.75}, "partly_crystallised": false, "strongest_bragg_peak_of_the_cations": 0.249, "closest_pair_across_without_hydrogen": {"atoms": "Se–O", "angstrom": 2.89}, "hydrogens_on_no_anion": 0, "oxygens_with_two_or_more_hydrogens": 0, "silicons_with_under_four_anions": 0, "quench_ps": 14.4, "structure_from_learned_potential": {"lattice_angstrom": [[11.46, 0.0, 0.0], [-5.73, 9.924, 0.0], [0.0, 0.0, 28.295]], "sites_fractional": [["Mo", 0.1758, 0.6726, 0.0576], ["Se", 0.8378, 0.3379, 0.0024], ["Se", 0.841, 0.3403, 0.1181], ["Mo", 0.3412, 0.0061, 0.0585], ["Se", 0.0068, 0.6712, 0.9996], ["Se", 0.011, 0.6756, 0.115], ["Mo", 0.1741, 0.1727, 0.0587], ["Se", 0.839, 0.8388, 0.0001], ["Se", 0.8426, 0.8395, 0.1169], ["Mo", 0.3406, 0.5053, 0.0593], ["Se", 0.0071, 0.1731, 0.0005], ["Se", 0.0076, 0.1725, 0.1175], ["Mo", 0.5078, 0.8388, 0.0593], ["Se", 0.174, 0.5036, 1.0], ["Se", 0.1737, 0.5068, 0.1172], ["Mo", 0.5076, 0.3388, 0.0594], ["Se", 0.1758, 0.0076, 0.9996], ["Se", 0.1737, 0.0056, 0.1167], ["Mo", 0.6742, 0.6722, 0.0594], ["Se", 0.3415, 0.3395, 0.0007], ["Se", 0.3401, 0.3383, 0.1175], ["Mo", 0.8411, 0.0061, 0.059], ["Se", 0.5074, 0.6716, 0.0014], ["Se", 0.5075, 0.6721, 0.1179], ["Mo", 0.6725, 0.1716, 0.0601], ["Se", 0.343, 0.8399, 0.9998], ["Se", 0.3401, 0.8389, 0.117], ["Mo", 0.84, 0.5061, 0.0593], ["Se", 0.5082, 0.1729, 0.0007], ["Se", 0.5054, 0.1715, 0.118], ["Mo", 0.0082, 0.8405, 0.0575], ["Se", 0.673, 0.5055, 0.0008], ["Se", 0.6745, 0.5061, 0.118], ["Mo", 0.007, 0.3389, 0.0592], ["Se", 0.6739, 0.0062, 0.001], ["Se", 0.6745, 0.0049, 0.118], ["O", 0.696, 0.0248, 0.684], ["Ti", 0.4452, 0.3043, 0.6393], ["O", 0.814, 0.4897, 0.8086], ["O", 0.2897, 0.9327, 0.7728], ["O", 0.9867, 0.8772, 0.5984], ["O", 0.1438, 0.5364, 0.3262], ["Ti", 0.4221, 0.4503, 0.4651], ["O", 0.3174, 0.7411, 0.8123], ["Si", 0.308, 0.405, 0.5711], ["O", 0.1338, 0.5432, 0.6523], ["Si", 0.2254, 0.8833, 0.3951], ["Ti", 0.7677, 0.2042, 0.6946], ["O", 0.5044, 0.4879, 0.7475], ["O", 0.4373, 0.1944, 0.593], ["Ti", 0.7316, 0.8009, 0.2987], ["O", 0.7806, 0.611, 0.3903], ["O", 0.6103, 0.4518, 0.634], ["O", 0.5541, 0.6916, 0.8013], ["O", 0.8909, 0.9319, 0.6688], ["O", 0.4051, 0.3872, 0.532], ["Si", 0.6097, 0.6487, 0.7559], ["O", 0.7046, 0.8647, 0.4876], ["O", 0.4813, 0.2281, 0.3596], ["O", 0.2524, 0.1073, 0.5142], ["Si", 0.3527, 0.8968, 0.8183], ["Ti", 0.9681, 0.7233, 0.5628], ["Si", 0.3436, 0.6866, 0.5638], ["O", 0.4814, 0.7957, 0.5378], ["O", 0.845, 0.7504, 0.5276], ["O", 0.2875, 0.9084, 0.8683], ["O", 0.3169, 0.3428, 0.6215], ["O", 0.5065, 0.626, 0.4784], ["O", 0.0828, 0.5279, 0.8391], ["Ti", 0.579, 0.9822, 0.3034], ["O", 0.8633, 0.6701, 0.6821], ["Ti", 0.99, 0.8329, 0.6627], ["O", 0.0155, 0.1998, 0.4714], ["O", 0.1293, 0.8796, 0.2502], ["O", 0.4031, 0.8989, 0.2737], ["O", 0.0633, 0.8081, 0.3832], ["O", 0.5092, 0.6978, 0.8927], ["O", 0.439, 0.0583, 0.5128], ["O", 0.0572, 0.3143, 0.3887], ["Ti", 0.9856, 0.2142, 0.5365], ["Si", 0.2332, 0.5059, 0.2901], ["O", 0.1792, 0.5187, 0.7573], ["Si", 0.4766, 0.599, 0.8471], ["O", 0.5667, 0.9255, 0.3625], ["Ti", 0.9075, 0.4184, 0.8555], ["Ti", 0.6305, 0.1884, 0.8088], ["O", 0.4597, 0.4562, 0.3949], ["O", 0.6212, 0.1553, 0.3013], ["Si", 0.1258, 0.272, 0.431], ["Ti", 0.058, 0.4578, 0.7083], ["O", 0.923, 0.0067, 0.5311], ["Si", 0.8473, 0.8729, 0.4977], ["O", 0.807, 0.2538, 0.8276], ["Ti", 0.2883, 0.9809, 0.281], ["O", 0.9162, 0.8789, 0.4472], ["O", 0.6488, 0.3981, 0.3], ["O", 0.3623, 0.5628, 0.58], ["O", 0.6467, 0.3351, 0.5282], ["O", 0.3163, 0.6475, 0.2584], ["Si", 0.1753, 0.8389, 0.7354], ["O", 0.9216, 0.6039, 0.2108], ["O", 0.3372, 0.4701, 0.3164], ["O", 0.7058, 0.8706, 0.6081], ["Si", 0.2234, 0.5767, 0.8104], ["O", 0.1283, 0.8087, 0.5323], ["Ti", 0.7701, 0.4781, 0.6562], ["O", 0.8576, 0.5423, 0.5939], ["O", 0.7494, 0.3095, 0.6483], ["Ti", 0.0372, 0.4573, 0.3786], ["O", 0.9393, 0.1452, 0.5999], ["O", 0.1981, 0.8112, 0.4513], ["O", 0.3118, 0.8114, 0.378], ["Ti", 0.1115, 0.6524, 0.4857], ["O", 0.6953, 0.4463, 0.7199], ["O", 0.9378, 0.3484, 0.9094], ["Ti", 0.4522, 0.2214, 0.5292], ["O", 0.0415, 0.7281, 0.7639], ["O", 0.0841, 0.5497, 0.4323], ["O", 0.5114, 0.0099, 0.8207], ["O", 0.9142, 0.6398, 0.3067], ["O", 0.4252, 0.6632, 0.3779], ["O", 0.864, 0.4155, 0.3638], ["O", 0.3141, 0.7572, 0.6082], ["O", 0.1554, 0.333, 0.5516], ["O", 0.5498, 0.3104, 0.7914], ["Ti", 0.9025, 0.7912, 0.3928], ["O", 0.4528, 0.2954, 0.4588], ["Ti", 0.6503, 0.4315, 0.8474], ["O", 0.2221, 0.6303, 0.5248], ["O", 0.2595, 0.9727, 0.3406], ["Si", 0.54, 0.2402, 0.3069], ["Ti", 0.8641, 0.5966, 0.7542], ["O", 0.9301, 0.5018, 0.7132], ["Si", 0.5417, 0.3696, 0.7399], ["O", 0.1495, 0.3897, 0.251], ["Ti", 0.3645, 0.2098, 0.4062], ["O", 0.1283, 0.9252, 0.703], ["O", 0.0801, 0.7435, 0.6268], ["O", 0.199, 0.1981, 0.4047], ["Si", 0.4587, 0.5545, 0.3543], ["O", 0.4408, 0.2597, 0.7023], ["O", 0.3014, 0.0302, 0.4256], ["O", 0.9476, 0.276, 0.7054], ["O", 0.8179, 0.508, 0.8921], ["O", 0.2346, 0.7711, 0.6985], ["Si", 0.1902, 0.704, 0.6458], ["O", 0.8896, 0.3043, 0.5372], ["Ti", 0.8181, 0.4138, 0.5441], ["Ti", 0.7858, 0.506, 0.3424], ["O", 0.6786, 0.9203, 0.2764], ["Ti", 0.8869, 0.9729, 0.5981], ["O", 0.9355, 0.5702, 0.5096], ["O", 0.2528, 0.4076, 0.455], ["O", 0.6716, 0.1944, 0.7463], ["O", 0.5959, 0.6422, 0.3226], ["O", 0.4114, 0.1611, 0.2704], ["O", 0.6099, 0.2747, 0.8689], ["O", 0.8221, 0.7787, 0.2501], ["O", 0.3153, 0.5213, 0.8354], ["Si", 0.4436, 0.8059, 0.3932], ["O", 0.7578, 0.6715, 0.7691], ["Si", 0.5438, 0.78, 0.4889], ["O", 0.6139, 0.7346, 0.7103], ["Ti", 0.7091, 0.8795, 0.6722], ["O", 0.8526, 0.8683, 0.3451], ["O", 0.4812, 0.8325, 0.448], ["Ti", 0.9543, 0.7343, 0.2532], ["Ti", 0.2654, 0.9699, 0.4963], ["O", 0.5371, 0.5003, 0.8597], ["H", 0.3611, 0.7984, 0.268], ["H", 0.3438, 0.6345, 0.2276], ["H", 0.1398, 0.303, 0.2576], ["H", 0.8601, 0.5096, 0.2158], ["H", 0.4855, 0.7667, 0.8888], ["H", 0.8798, 0.2533, 0.9143], ["H", 0.1954, 0.8394, 0.8732], ["H", 0.7973, 0.4759, 0.9242]]}, "structure_after_r2scan": {"lattice_angstrom": [[11.46, 0.0, 0.0], [-5.73, 9.924, 0.0], [0.0, 0.0, 28.295]], "sites_fractional": [["Mo", 0.1492, 0.7545, 0.0782], ["Se", 0.815, 0.422, 0.0185], ["Se", 0.8121, 0.4173, 0.135], ["Mo", 0.3153, 0.0882, 0.0776], ["Se", 0.9824, 0.7553, 0.0196], ["Se", 0.9814, 0.756, 0.1362], ["Mo", 0.149, 0.255, 0.0776], ["Se", 0.8156, 0.9212, 0.0189], ["Se", 0.815, 0.922, 0.1367], ["Mo", 0.3156, 0.5882, 0.0772], ["Se", 0.9825, 0.2544, 0.0187], ["Se", 0.9817, 0.255, 0.1362], ["Mo", 0.4821, 0.9213, 0.0777], ["Se", 0.1488, 0.5887, 0.0186], ["Se", 0.1492, 0.5865, 0.1361], ["Mo", 0.4825, 0.4215, 0.0771], ["Se", 0.1486, 0.0882, 0.0189], ["Se", 0.1494, 0.0894, 0.1366], ["Mo", 0.6492, 0.7546, 0.0778], ["Se", 0.3155, 0.4216, 0.0185], ["Se", 0.3164, 0.4218, 0.136], ["Mo", 0.8153, 0.0879, 0.0775], ["Se", 0.4828, 0.7551, 0.0189], ["Se", 0.4822, 0.7545, 0.1364], ["Mo", 0.6471, 0.2532, 0.0765], ["Se", 0.315, 0.9209, 0.0192], ["Se", 0.3163, 0.9222, 0.1367], ["Mo", 0.8145, 0.5876, 0.0779], ["Se", 0.4806, 0.2541, 0.0181], ["Se", 0.4826, 0.2551, 0.136], ["Mo", 0.9822, 0.923, 0.0779], ["Se", 0.6493, 0.5886, 0.0187], ["Se", 0.6479, 0.587, 0.1366], ["Mo", 0.9819, 0.4212, 0.0772], ["Se", 0.6483, 0.0866, 0.0183], ["Se", 0.6488, 0.0887, 0.1361], ["O", 0.7093, 0.0108, 0.6805], ["Ti", 0.4556, 0.2851, 0.6341], ["O", 0.8163, 0.4619, 0.8037], ["O", 0.296, 0.91, 0.7667], ["O", 0.9869, 0.8523, 0.5923], ["O", 0.1529, 0.5187, 0.3196], ["Ti", 0.4287, 0.4279, 0.4596], ["O", 0.3179, 0.7224, 0.8117], ["Si", 0.3159, 0.3833, 0.5657], ["O", 0.1367, 0.521, 0.647], ["Si", 0.2352, 0.8643, 0.3891], ["Ti", 0.7816, 0.1905, 0.6922], ["O", 0.5098, 0.4684, 0.7425], ["O", 0.447, 0.1751, 0.5869], ["Ti", 0.7358, 0.7676, 0.2899], ["O", 0.7869, 0.5897, 0.3863], ["O", 0.619, 0.4327, 0.6287], ["O", 0.5566, 0.6683, 0.799], ["O", 0.8971, 0.9132, 0.6632], ["O", 0.4127, 0.3655, 0.5264], ["Si", 0.614, 0.6283, 0.7533], ["O", 0.7104, 0.8442, 0.4833], ["O", 0.4933, 0.2045, 0.3539], ["O", 0.2616, 0.0893, 0.5082], ["Si", 0.3569, 0.88, 0.8142], ["Ti", 0.9749, 0.7024, 0.557], ["Si", 0.3483, 0.6638, 0.5581], ["O", 0.4843, 0.7723, 0.5312], ["O", 0.8529, 0.7282, 0.5203], ["O", 0.2936, 0.9031, 0.8624], ["O", 0.3269, 0.3232, 0.6162], ["O", 0.5152, 0.6042, 0.4721], ["O", 0.0833, 0.5062, 0.8396], ["Ti", 0.5906, 0.9554, 0.2959], ["O", 0.8701, 0.6496, 0.6765], ["Ti", 0.9944, 0.8118, 0.6571], ["O", 0.0229, 0.1775, 0.4655], ["O", 0.1357, 0.8602, 0.2468], ["O", 0.4127, 0.874, 0.2685], ["O", 0.0725, 0.791, 0.378], ["O", 0.5104, 0.6674, 0.8922], ["O", 0.446, 0.0367, 0.5068], ["O", 0.0656, 0.2957, 0.3831], ["Ti", 0.993, 0.1919, 0.5307], ["Si", 0.2383, 0.4821, 0.2835], ["O", 0.1786, 0.5041, 0.756], ["Si", 0.4764, 0.5756, 0.8448], ["O", 0.5723, 0.8919, 0.3542], ["Ti", 0.9056, 0.4001, 0.8561], ["Ti", 0.6393, 0.1713, 0.8066], ["O", 0.4617, 0.4258, 0.3884], ["O", 0.6328, 0.1295, 0.2958], ["Si", 0.134, 0.2522, 0.4255], ["Ti", 0.0661, 0.4413, 0.7047], ["O", 0.9302, 0.9841, 0.5252], ["Si", 0.8536, 0.8512, 0.4912], ["O", 0.813, 0.2345, 0.8291], ["Ti", 0.2992, 0.9582, 0.2748], ["O", 0.9175, 0.8577, 0.4395], ["O", 0.6608, 0.3744, 0.2944], ["O", 0.369, 0.5411, 0.5742], ["O", 0.6559, 0.3158, 0.5218], ["O", 0.3287, 0.6235, 0.2526], ["Si", 0.1791, 0.8151, 0.7304], ["O", 0.9623, 0.5672, 0.2173], ["O", 0.3378, 0.4403, 0.3102], ["O", 0.7081, 0.8492, 0.6046], ["Si", 0.2227, 0.558, 0.8098], ["O", 0.1351, 0.7889, 0.526], ["Ti", 0.7792, 0.4579, 0.6514], ["O", 0.8651, 0.52, 0.5876], ["O", 0.7567, 0.2891, 0.6448], ["Ti", 0.0479, 0.44, 0.3722], ["O", 0.9436, 0.1223, 0.5939], ["O", 0.2074, 0.7923, 0.4455], ["O", 0.3191, 0.7892, 0.3723], ["Ti", 0.1194, 0.6328, 0.4798], ["O", 0.7018, 0.4282, 0.715], ["O", 0.9139, 0.3446, 0.9161], ["Ti", 0.4611, 0.2011, 0.5236], ["O", 0.046, 0.7043, 0.7591], ["O", 0.0962, 0.5331, 0.4261], ["O", 0.5168, 0.992, 0.816], ["O", 0.9194, 0.6294, 0.3041], ["O", 0.4256, 0.6324, 0.3724], ["O", 0.8755, 0.3993, 0.3579], ["O", 0.3189, 0.7342, 0.6027], ["O", 0.1631, 0.309, 0.5464], ["O", 0.5555, 0.2898, 0.7864], ["Ti", 0.9086, 0.7697, 0.3852], ["O", 0.4628, 0.2755, 0.4533], ["Ti", 0.6518, 0.4124, 0.8426], ["O", 0.225, 0.6056, 0.5197], ["O", 0.2711, 0.952, 0.3345], ["Si", 0.5527, 0.2156, 0.3012], ["Ti", 0.867, 0.5718, 0.751], ["O", 0.9326, 0.4785, 0.7079], ["Si", 0.5478, 0.3502, 0.7351], ["O", 0.1449, 0.363, 0.2466], ["Ti", 0.376, 0.1934, 0.3998], ["O", 0.1324, 0.9017, 0.6976], ["O", 0.086, 0.7234, 0.6205], ["O", 0.2079, 0.1779, 0.3999], ["Si", 0.4602, 0.5252, 0.3478], ["O", 0.4491, 0.2402, 0.6969], ["O", 0.3111, 0.0118, 0.4194], ["O", 0.9612, 0.2593, 0.7018], ["O", 0.8175, 0.503, 0.8857], ["O", 0.2376, 0.7472, 0.693], ["Si", 0.1942, 0.6817, 0.6402], ["O", 0.8991, 0.2845, 0.5313], ["Ti", 0.8274, 0.3939, 0.5377], ["Ti", 0.7944, 0.4885, 0.3373], ["O", 0.687, 0.8905, 0.2682], ["Ti", 0.8881, 0.9493, 0.5924], ["O", 0.9435, 0.5495, 0.5032], ["O", 0.2601, 0.3883, 0.4499], ["O", 0.6901, 0.1836, 0.7445], ["O", 0.598, 0.6118, 0.3164], ["O", 0.4243, 0.1377, 0.2645], ["O", 0.6146, 0.2574, 0.865], ["O", 0.8234, 0.7405, 0.2412], ["O", 0.3155, 0.5013, 0.8327], ["Si", 0.4485, 0.7781, 0.3864], ["O", 0.7613, 0.6474, 0.7661], ["Si", 0.5497, 0.7575, 0.4828], ["O", 0.6233, 0.7196, 0.7083], ["Ti", 0.7167, 0.8622, 0.6689], ["O", 0.856, 0.8415, 0.3362], ["O", 0.489, 0.8085, 0.441], ["Ti", 0.9659, 0.71, 0.2464], ["Ti", 0.2731, 0.9506, 0.4901], ["O", 0.5335, 0.4731, 0.8551], ["H", 0.3708, 0.7736, 0.262], ["H", 0.3628, 0.6156, 0.2222], ["H", 0.1541, 0.284, 0.2469], ["H", 0.9062, 0.4756, 0.2285], ["H", 0.4806, 0.7322, 0.8931], ["H", 0.8507, 0.2522, 0.9244], ["H", 0.1983, 0.846, 0.8668], ["H", 0.8046, 0.4818, 0.9191]]}, "definitions": "The barrier for holes is the channel's valence edge less the insulator's, and that for electrons is the insulator's conduction edge less the channel's. By our own rule, the glass's valence edge passes over one filled level for every 20 anions, which in oxides usually puts it 0.2 to 0.7 eV under the highest, and with nitrogen can put it further. Its conduction edge passes over up to as many empty levels that are spread over fewer than ten atoms.", "run_times": ["r²SCAN and HSE06 on the channel in our DFT code, 2 runs (3 to 12 atoms): 10 to 58 s each on 16 vCPUs (AMD EPYC).", "melt, quench and vibrations of the glass with PET-MAD, 6 runs (105 atoms): 3,016 to 3,149 s each on 4 vCPUs (AMD EPYC).", "r²SCAN relaxation of the glass in our DFT code, 6 runs (105 atoms): 225 to 812 s each on 16 vCPUs (AMD EPYC, Intel Xeon).", "levels of the glass in our DFT code, once with HSE06 and twice with dielectric-dependent PBE0, 6 runs (105 atoms): 251 to 456 s each on 16 vCPUs (AMD EPYC, Intel Xeon).", "melt and quench of the film with PET-MAD, 16 runs (141 atoms): 1,020 to 3,281 s each on 4 vCPUs (AMD EPYC, Intel Xeon).", "relaxation of the sheet on the film with PET-MAD and D3, 16 runs (177 atoms): 425 to 999 s each on 4 vCPUs (AMD EPYC).", "r²SCAN+rVV10 relaxation of the stack in our DFT code, 16 runs (177 atoms): 89 to 363 s each on 16 vCPUs (AMD EPYC, Intel Xeon)."]}